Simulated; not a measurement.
{"formula": "PbNb3S6", "space_group": "P6_3/mcm", "property": "pair of antisites", "of": {"defect": "Nb and Pb on each other's sites", "charge": 0}, "method": {"name": "r²SCAN supercell, relaxed in a fixed cell", "program": "dft", "known_error": "It wasn't checked against measurement; in our tests larger cells changed it by up to 0.52 eV, and may change it by more where the two atoms aren't neighbours or leave their sites."}, "notes": ["Two nearby atoms of unlike elements, from among Nb and Pb, were exchanged in a supercell of 60 atoms that repeats every 10.1 Å, and all atoms were relaxed in the fixed cell.", "An element's sites are numbered in the order in which the structure lists them.", "The values leave out spin–orbit coupling."], "structure": {"cell": {"a": 5.842, "c": 14.881}, "sites": [["Pb", "2b", 0, 0, 0], ["Nb", "2a", 0, 0, 0.25], ["Nb", "4c", "1/3", "2/3", 0.25], ["S", "12k", 0.3359, 0, 0.1462]], "relaxed_in": "r²SCAN", "starting_structure": "a calculated one from the Materials Project"}, "values": {"energy_to_exchange_two_nearby_atoms_eV": 5.75}, "ground_state": {"method": "r²SCAN", "program": "dft", "energy_above_hull_meV_per_atom": 0, "magnetic_order": "none"}, "notes_on_the_results": {"notes": ["The cheapest pair is Nb2–Pb (5.02 Å), whose exchange takes 5.75 eV.", "The mean distance to the atoms that were nearest to each site goes from 2.48 to 2.72 Å with Pb on Nb2's site (6 S, which end at 2.66 to 2.86 Å) and from 2.93 to 2.70 Å with Nb on Pb's site (6 S, which end at 2.56 to 2.80 Å).", "The exchanged atoms' moments: Nb +1.3 μB, against +0.0 on its own site. Each is counted in a sphere whose size follows the atom's shortest bond, so part of a change can come from that. It has a moment of 1.90 μB.", "The final run's finer k-points raised the swap's energy by 0.08 eV, which is included. A learned potential (PET-OMat) gave DFT its first guesses, and found no other low minimum by pushing the atoms around this pair, leaving aside any in which it goes back. Also relaxed: Nb1–Pb (3.72 Å), 0.56 eV higher. That comparison is only on the relaxation's coarser k-points."]}, "run_times": {"this_property": ["The learned potential PET-OMat, relaxations of a supercell with an antisite pair (60 atoms, 2 defect positions): 49 s on 16 vCPUs (AMD EPYC).", "r²SCAN relaxation in a fixed cell, 5 runs (60 atoms, 18 k-points): from 82 s (9 steps) to 5.6 min (spin-polarised, 8 steps) on 16 vCPUs, summing to 12 min.", "r²SCAN single point, 4 runs: from 16 s (20 atoms, 432 k-points) to 12 min (60 atoms, 144 k-points, spin-polarised) on 16 vCPUs, summing to 15 min.", "r²SCAN single point (20 atoms, 54 k-points): 15 s on 4 vCPUs (Intel Xeon).", "Together these used 7.5 vCPU-hours.", "Its runs, timed or not, include those on the perfect crystal."]}}